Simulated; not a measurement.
{"formula": "Mg2ZnN2", "space_group": "I4/mmm", "property": "point defect", "of": {"defect": "Al on Mg's site"}, "method": {"name": "DD-RSH-CAM supercell at one k-point, with the atoms held where r²SCAN left them after a search in PBEsol, and corrected for its size", "program": "VASP 6.6.1, with our DFT code for the band gap and the permittivities, and pydefect 0.10.1 for the correction", "known_error": "Seventeen donors' levels were 0.19 eV from measured ones on average, but the six deeper than 0.1 eV were 0.4 off and the worst 1.7."}, "notes": ["Charges from +1 to −1 were calculated, in a supercell of 65 atoms whose images lie 10.0 Å apart. There, at one mean-value k-point, away from Γ, VASP relaxed ten defect structures with PBEsol, and then, with r²SCAN, the best at each charge that the defect held. A relaxation stops, often at its first step in the second functional, once it is predicted to gain under 4 meV more in the first or 8 meV in the second, and that gain is counted. One that runs out of steps may have up to 50 meV left. The size correction (after Kumagai and Oba) uses a static permittivity of 11.7 to 12.7 by axis.", "Only the nearest neighbours are listed, so longer bonds may be left out.", "A shallow level's depth isn't the hybrid's own, since the model takes its mass and permittivity from the study in r²SCAN."], "caution": "Some of these results are doubtful; see the notes after them.", "structure": {"cell": {"a": 3.128, "c": 12.132}, "sites": [["Mg", "4e", 0, 0, 0.3277], ["Zn", "2a", 0, 0, 0], ["N", "4e", 0, 0, 0.1504]], "relaxed_in": "r²SCAN", "starting_structure": "a calculated one, made by putting other elements into a structure from the Materials Project or the Crystallography Open Database and relaxing it with the learned potential PET-OMat"}, "values": {"host_band_gap_eV": 1.78, "stable_charges": [1, 0], "further_charges_may_be_stable": true, "transition_levels": [{"charges": "+1/0", "above_valence_band_eV": 1.75, "below_conduction_band_eV": 0.04, "kind": "shallow donor"}]}, "ground_state": {"method": "r²SCAN", "program": "our DFT code", "energy_above_hull_meV_per_atom": 62, "magnetic_order": "none"}, "notes_on_the_results": {"notes": ["VASP then ran DD-RSH-CAM on two of the defect's structures and on the perfect cell, with the atoms held. Those are the states that were stable in r²SCAN or might become so, and the hybrid hasn't tested any other charge. The valence-band top is the perfect cell's highest level, moved by r²SCAN's step from its k-point to the true top, and the gap of 1.8 eV is DD-RSH-CAM's by our DFT code. DD-RSH-CAM's share of exact exchange falls from 100% at short range to 16% at long range, which is the inverse of the crystal's electronic permittivity, and is half way between at 0.4 Å.", "As the Fermi level rises through the gap, the defect's charge goes from +1 to 0. (+1/0) is shallow: no deeper state of its electron was found, and a hydrogen-like model with a calculated band mass of 0.42 free-electron masses binds it by roughly 0.038 eV. No negative state was found to be stable in the gap.", "Counting from the valence-band top, the study from r²SCAN's energies, in HSE06's gap of 1.3 eV, has (+1/0) shallow, about 0.038 eV from the conduction-band bottom by a hydrogen-like model.", "At a charge of +1, it has 5 N at 1.94 to 2.08 Å, where Mg had 5 N at 2.15 to 2.23 Å.", "In DD-RSH-CAM some of the charge is in a band at a charge of 0, so that state is left out.", "At a charge of −1 the extra electrons spread widely from each of the search's usual starting structures that settled in PBEsol, whose conduction band lies too low. So four distorted starting structures were relaxed again at a k-point where that band lies 0.14 eV higher. None gave a settled structure with those electrons localised in the gap. A DX centre isn't ruled out.", "These further numbers aren't settled. A state at a charge of 0 isn't counted, since some of the charge is in a band. If it is counted, then by DD-RSH-CAM's own states, at +1 and 0, (+1/0) lies 0.24 eV below the conduction-band bottom. The energy of so spread an electron depends on the cell. At its one k-point, the perfect crystal's lowest empty level lies 0.27 eV above the conduction-band bottom, and the electron gains up to 0.32 eV by exchange with itself.", "The remaining notes are on the crystal's structure and ground state.", "The crystal lies 62 meV per atom above another structure of this formula, one from our own calculations in space group I4/mmm too but with its atoms arranged differently.", "At its size, the gap in r²SCAN is typically 20 to 40% too narrow, by our tests, and can be under half the real one."]}, "run_times": {"this_property": ["Our DFT code, r²SCAN DFPT permittivity and Born charges with their ground state (5 atoms, 400 k-points, further k-points of its own for the field's response): 21 s on 4 vCPUs (AMD EPYC).", "Our DFT code, RPA@r²SCAN dielectric matrix at one q-point with its ground state (5 atoms, 9 k-points, 533 empty bands, 150 eV screening cutoff): 6 s on 4 vCPUs (Intel Xeon).", "Our DFT code, DD-RSH-CAM single point (5 atoms, 243 k-points): 16 s on 16 vCPUs (Intel Xeon).", "Our DFT code, DD-RSH-CAM's screened stand-in single point with band energies (5 atoms, 243 k-points, bands at 2 k-points): 18 s on 16 vCPUs (Intel Xeon).", "Our DFT code, r²SCAN single point (5 atoms, 144 k-points): 3 s on 4 vCPUs (Intel Xeon Platinum 8488C).", "Our DFT code, HSE06 single point with band energies (5 atoms, 243 k-points, bands at 2 k-points): 17 s on 16 vCPUs (Intel Xeon).", "Our DFT code, r²SCAN single point with band energies (5 atoms, 486 k-points, bands at 4 k-points): 3 s on 4 vCPUs (Intel Xeon 6975P-C).", "Our DFT code, r²SCAN DFPT Γ-point phonons, permittivity and Born charges with their ground state (5 atoms, 400 k-points, further k-points of its own for the field's response): 14 s on 16 vCPUs (AMD EPYC).", "pydefect, finite-size charge corrections, 10 runs: 1 to 4 s each on 4 vCPUs, summing to 22 s.", "Its runs, timed or not, include those on the perfect crystal, and the semilocal search for the defect's structures."]}}